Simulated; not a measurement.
{"formula": "TaS2", "space_group": "P6_3/mmc", "property": "magnetic ground state among collinear orders", "method": {"name": "r²SCAN+rVV10", "program": "dft", "known_error": "On metals with no moment on V to Ni or in an f shell in our tests, it told rightly whether a magnet has a net moment or is an antiferromagnet in 4 of 7, gave moments to 7 of 18 that have no magnetic order, and made weak magnets' moments several times too large. Its competing phases and elements may have used one too. Put on one zero, their energies agreed within 0.13 meV per atom in nine of ten, but about one magnetic run in fifty ended in another state."}, "notes": ["The moments are spins alone, and a site's is that within a sphere whose radius is about 0.4 of its atom's shortest bond.", "The values with spin–orbit coupling rest on a further run, with no atom moved and the spins started along c. All the others leave it out.", "The magnetic orders were compared without spin–orbit coupling, which is strong on Ta, and can change which is lowest."], "caution": "Some of these results are doubtful; see the notes after them.", "values": {"magnetic_order": "ferromagnetic", "kind_of_order_is_decided_in_this_method": false, "net_moment_μB_per_formula_unit": 0.71, "magnetisation_T": 0.13, "site_moments_μB": {"Ta": 0.32}, "spin_polarisation_at_fermi_level_percent": -54, "with_spin_orbit": {"sizes_of_spin_moments_μB": {"Ta": 0.18}, "net_spin_moment_μB_per_formula_unit": 0.4}, "without_it_on_the_same_k_points": {"sizes_of_spin_moments_μB": {"Ta": 0.31}, "net_spin_moment_μB_per_formula_unit": 0.7}, "list_of_orders": [{"order": "spins opposed in all of the Ta–Ta pairs at 6.95 Å", "energy_meV_per_magnetic_atom": -0.2}, {"order": "spins opposed in half of the Ta–Ta pairs at 6.95 Å", "energy_meV_per_magnetic_atom": -0.1}, {"order": "parallel spins", "energy_meV_per_magnetic_atom": 0}, {"order": "no moments", "energy_meV_per_magnetic_atom": 18.8}]}, "structure": {"cell": {"a": 3.326, "c": 13.351}, "sites": [["Ta", "2c", "1/3", "2/3", 0.25], ["S", "4e", 0, 0, 0.1334]], "relaxed_in": "r²SCAN+rVV10", "starting_structure": "a calculated one from the Materials Project"}, "ground_state": {"method": "r²SCAN+rVV10", "program": "dft", "energy_above_hull_meV_per_atom": 26}, "notes_on_the_results": {"notes": ["By their coarse meshes of k-points, the list's energies can be several meV off.", "The polarisation is averaged over about 0.1 eV, and is negative since it favours the minority spin.", "The crystal's relaxation moved far from the starting structure.", "The crystal lies 26 meV per atom above another structure of this formula, a measured one (COD 9007815) in space group P6_3/mmc too but with its atoms arranged differently.", "The magnetic order is undecided, since the lowest states are too close to rank with confidence. One of them has opposed spins and no net moment, and the values are for another. DFT often gives a metal weak moments that the real one lacks, so this one's may not be real.", "This is the lowest state found from 12 collinear starts. The list's distances and energies, per Ta, are from rougher runs with fewer k-points, on the structure relaxed from parallel spins. With the two compared states relaxed and with the full k-points, the best other state lies 1.0 meV per Ta higher.", "It isn't a half-metal: the minority spin has a gap of 0.61 eV, but the Fermi level lies 0.19 eV above it."]}}